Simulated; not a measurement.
{"step": "Co(CO)3* → Co(CO)2* + CO*", "face": "CoAl(110)", "about": "Part of a network of reactions for the thermal atomic layer deposition of CoAl on itself. The slab was cut from the crystal at rev-vdW-DF2's lattice (a = 2.839 Å), and is 6.2 Å thick, with its lowest 50% of atoms held and Al and Co outermost. It's the face that NiAl and RhAl have lowest in rev-vdW-DF2, and its surface energy is 5% above that of CoAl's own lowest, (210), at the middle of the film's range of chemical potentials. In rev-vdW-DF2's tests of this slab with Cl, CO and an adatom, a finer k-mesh than the energies' moved an energy of adsorption by up to 0.02 eV (0.8%), a wider cell (where the site was the same) by 0.006 eV (0.3%), and more held layers by 0.04 eV (1.9%), where the percentages are of those energies' mean size. The clean slab has no moment in rev-vdW-DF2, but r²SCAN+rVV10 has a magnetic state that is 41 meV an atom lower, which isn't used.", "method": "Plane-wave PAW DFT in our DFT code. rev-vdW-DF2 made the structures and vibrations, from starts that learned potentials proposed, and r²SCAN+rVV10, optB88-vdW and RPBE are single points on those structures. optB88-vdW is close kin to rev-vdW-DF2, so their agreement shows little, and RPBE has no dispersion, so it binds large fragments too weakly. A star marks what is adsorbed. Each fragment is alone in its cell on a clean face, where a film that grows is crowded and rough. Energies are electronic, with no zero-point energy unless they say so. The slab is Al32Co32, with its lowest 32 atoms held, in a cell of 0.91 nm² by 25 Å, with a dipole correction. Its k-mesh is 2×2 shifted for structures and 3×3 shifted for energies, which are extrapolated from a Gaussian smearing of 0.2 eV. Each energy had a search for lower electronic states. rev-vdW-DF2's also tested for a magnet, and the other methods have spin only where it found one. Wavenumbers are with the slab held still, so by the reduced mass the stretch of a bond to one of its atoms is too low, by up to about half where that atom is much the lighter. Reactants and products are each at their lowest found, and apart, from runs that aren't among those timed here. Atoms count as bonded within 1.22 times the sum of their covalent radii plus 0.1 Å, and hollows of different stacking aren't told apart.", "search": "The learned potential PET-MAD began 18 scans and 40 guesses with the bonds half made, and refined the lowest, which it also tried at 24 other places. Another learned potential climbed from 32 copies of the lowest tops. DFT tried 4 of the lowest paths, and a lower one may exist. Moves between sites and conformers are taken to be faster than the step. One calculator jumped between all these structures, which is the likely cause of any warning on its trajectory's energy.", "known_errors": ["Against 15 barriers of small molecules on Ru, Rh, Ir and NiAl, derived from measurements (three are those of functionals that match molecular beams, one of them RPBE), the mean absolute error was 0.41 eV (46% of the mean size) in rev-vdW-DF2, 0.50 (55%) in r²SCAN+rVV10, 0.35 (39%) in optB88-vdW and 0.16 (18%) in RPBE. On average rev-vdW-DF2 put the 7 from the gas 0.56 eV (77%) too low, the 5 splittings on the surface 0.29 eV (31%) too low and the 3 recombinations 0.28 eV (22%) too high. In rev-vdW-DF2, 29 differences between them of over 0.2 eV (0.87 on average) were 58% off, and 86% had the right sign. So rev-vdW-DF2 missed our pass mark (0.2 eV and 25%, with differences under 50% off and 85% right in sign). RPBE met it. Trends between faces are barely tested. No measured case had a halogen, a precursor or a large ligand, or was on Mo or a silicide.", "In all 26 whole reactions that were checked against tabulated enthalpies (of metal halides, carbonyls and RuO₄), all four methods put the way from the gaseous precursor to the film too far uphill, by a mean 1.6 to 1.9 eV a molecule (47% to 57% of the mean size). Their spread doesn't show this error, and how it's shared among the steps is unknown.", "A random 162 steps were searched again on PET-MAD alone, about three times as hard and from another seed. In rev-vdW-DF2 its top was over 0.1 eV lower (about 14% of a typical barrier) in 24, and that much higher in 11. Only 10 of the lower ones were converged saddles that lead to the products, and those were at most 0.5 eV lower.", "As a test of the program alone, VASP made r²SCAN+rVV10 single points on the same structures for 1099 steps of smaller fragments without spin. Its barriers differed from our DFT code's by a mean 0.004 eV (0.6% of their mean size), and by at most 0.03."], "outcome": "The top is a saddle that was converged on DFT's forces, with a negative curvature along its mode. DFT relaxations from its two sides gave the structures before and after it. Those could stop at 0.05 eV/Å, so either may be a shelf and no true minimum.", "top_above_the_reactants_eV": {"rev-vdW-DF2": 0.38, "RPBE": 0.24}, "reaction_energy_eV": {"rev-vdW-DF2": -0.7, "optB88-vdW": -0.62, "RPBE": -0.7, "signs": "agree"}, "rates": {"about": "By transition-state theory, at kT/h over the highest in free energy of the top and the two sides, with no tunnelling, diffusion or count of equivalent paths. Where two fragments meet, a constant is per site, and is to be multiplied by both coverages. The adsorbate's atoms vibrate harmonically on a rigid slab, with imaginary modes and those under 50 cm⁻¹ raised to that, which understates the entropy of what is loosely bound.", "°C": [200, 300, 400], "forward": {"rev-vdW-DF2_zero_point_change_to_the_top_eV": -0.05, "rev-vdW-DF2_prefactor_over_the_top_at_300_°C_per_s": "1.0e+13", "log10_rate_constant_per_s": {"rev-vdW-DF2": [9.4, 10.1, 10.5], "r²SCAN+rVV10": [9.5, 10.1, 10.6], "optB88-vdW": [9.5, 10.2, 10.6], "RPBE": [10.9, 11.3, 11.6], "range": [1.5, 1.2, 1.1], "range_without_RPBE": [0.1, 0.1, 0.1]}}, "backward": {"rev-vdW-DF2_zero_point_change_to_the_top_eV": -0.03, "rev-vdW-DF2_prefactor_over_the_top_at_300_°C_per_s": "2.9e+13", "log10_rate_constant_per_s": {"rev-vdW-DF2": [2.3, 4.3, 5.7], "r²SCAN+rVV10": [0.7, 3.0, 4.6], "optB88-vdW": [3.3, 5.1, 6.4], "RPBE": [3.8, 5.5, 6.8], "range": [3.1, 2.5, 2.2], "range_without_RPBE": [2.6, 2.1, 1.8]}}}, "in_rev-vdW-DF2": {"apart": {"Co(CO)3*": "Co to 1 Al and 2 Co; C to 1 Co (×2)", "Co(CO)2*": "Co to 2 Al and 2 Co; C to 1 Co; C to 2 Al and 2 Co", "CO*": "C to 1 Co"}, "along_the_path": {"before": {"eV_against_the_top_on_the_structures_mesh": -0.29, "parting_Co1–O7_Å": 2.04, "bonded": "Co to 1 Al and 2 Co; C to 1 Co; C to 2 Al and 2 Co"}, "top": {"eV_against_the_top_on_the_structures_mesh": 0.0, "parting_Co1–O7_Å": 2.69, "bonded": "Co to 2 Al and 2 Co; C to 1 Co (×2)"}, "after": {"eV_against_the_top_on_the_structures_mesh": -0.51, "parting_Co1–O7_Å": 4.79, "bonded": "Co to 2 Al and 2 Co; C to 1 Co (×2)"}}, "at_the_top": {"bonds_to_the_slab_Å": {"Co1–Co(s)": [2.39, 2.48], "Co1–Al(s)": [2.46, 2.98], "C4–Co(s)": [1.82], "C6–Co(s)": [1.75]}, "own_bonds_Å": {"Co1–C2": 1.78, "C2–O3": 1.15, "Co1–C4": 1.93, "C4–O5": 1.19, "C6–O7": 1.19}, "bader_charge_e": -1.09, "bader_charges_e": {"Co1": 0.14, "C2": 0.89, "O3": -1.09, "C4": 0.65, "O5": -1.09, "C6": 0.54, "O7": -1.12}, "work_function_eV": {"clean": 5.0, "with_it": 5.48}, "d_band_centre_of_the_bonded_atoms_when_clean_eV": -0.72, "moment_of_the_cell_μB": 1.79, "largest_move_of_a_slab_atom_Å": 0.18, "wavenumbers_cm-1": "123i 39 46 57 91 93 107 164 217 263 284 368 373 395 407 434 445 480 1765 1772 1990", "structure_Å": "Co1 0.00 0.00 1.80; C2 1.02 -0.75 3.05; O3 1.69 -1.28 3.82; C4 -1.46 -1.26 1.78; O5 -2.01 -1.62 2.76; C6 1.47 2.71 1.41; O7 1.18 2.32 2.49; Al(s) -2.03 1.25 0.01; Al(s) 1.30 -1.11 0.03; Co(s) 0.44 1.26 -0.19; Co(s) -1.25 -1.12 -0.02; Co(s) 2.00 3.44 -0.09"}}, "doubts": ["Some of these results are doubtful; see the notes after them."], "notes_on_the_results": {"doubts": ["Co(CO)2* has a ligand that touches its Co only by another atom than the usual C, which is 2.47 Å away.", "Co(CO)2* has a moment, but r²SCAN+rVV10 would make the whole slab a magnet. So that method ran without spin, and its energy includes rev-vdW-DF2's change with spin, of -0.15 eV.", "The top has a moment, but r²SCAN+rVV10 would make the whole slab a magnet. So that method ran without spin, and its energy includes rev-vdW-DF2's change with spin, of -0.11 eV.", "The top has a moment in RPBE that differs from rev-vdW-DF2's by over 2 μB, so that energy may include the slab's own magnetism."]}, "run_times": ["a search for a fragment's poses with the learned potential PET-MAD (71 atoms): 733 s on 16 vCPUs (AMD EPYC).", "a search for a step's saddles with the learned potential PET-MAD (71 atoms): 2,087 s on 16 vCPUs (AMD EPYC).", "rev-vdW-DF2 search for a saddle and its ends in our DFT code, with the learned potential PET-MAD choosing the steps, 2 runs (71 atoms): 2,028 to 4,852 s each on 16 vCPUs (AMD EPYC, Intel Xeon).", "rev-vdW-DF2 relaxation of a slab in our DFT code (64 atoms): 17 s on 16 vCPUs (AMD EPYC).", "rev-vdW-DF2 single point on a slab in our DFT code, with a search for lower electronic states, 4 runs (64 to 71 atoms): 11 to 486 s each on 16 vCPUs (AMD EPYC).", "r²SCAN+rVV10 single point on a slab in our DFT code, with a search for lower electronic states, 2 runs (64 to 71 atoms): 66 to 74 s each on 16 vCPUs (AMD EPYC).", "optB88-vdW single point on a slab in our DFT code, with a search for lower electronic states, 2 runs (64 to 71 atoms): 23 to 829 s each on 16 vCPUs (AMD EPYC).", "RPBE single point on a slab in our DFT code, with a search for lower electronic states, 2 runs (64 to 71 atoms): 18 to 604 s each on 16 vCPUs (AMD EPYC).", "searches for saddles and their ends with a learned potential, and not DFT (71 atoms): 31 s on one shared H100.", "rev-vdW-DF2 force constants of an adsorbate by finite differences in our DFT code, 2 runs (71 atoms): 415 to 755 s each on 16 vCPUs (AMD EPYC)."]}